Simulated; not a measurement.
{"formula": "C11H14Cl2N2Sn", "space_group": "P-1", "property": "relaxed structure and formation energy", "method": {"name": "r²SCAN+rVV10", "program": "dft", "known_error": "On molecular and organic crystals with hydrogen in our tests, none with a Hubbard U, it put 14 formation energies 0.1 eV per atom below their measured enthalpies, and made volumes 5% too small, on average. Its competing phases and elements may have used any of our builds. Put on one zero, their energies agreed within 0.13 meV per atom in nine of ten, but about one magnetic run in fifty ended in another state."}, "notes": ["The values with spin–orbit coupling rest on a further run, with no atom moved. All the others leave it out.", "The hull is built from a list of measured and predicted phases of these elements, in the same method. Most of those were relaxed by a learned potential and then loosely by DFT, which in a few left the potential's cell as it was.", "The formation energy leaves out zero-point energy, which matters with so much hydrogen, and in our tests those of compounds rich in N–H bonds lay 0.06 to 0.19 eV per atom below their measured enthalpies.", "The cohesive energy is relative to free atoms, and not to free molecules.", "An organic compound can lie far above the hull and still keep, since its bonds change only over high barriers.", "The groups are judged by their atoms' distances, and leave out bonds to metals.", "A label such as N1 counts that element's sites, in the structure's order.", "Our list of phases has no other structure of this formula, so none was compared.", "In a crystal of molecules, the gap in r²SCAN+rVV10 was typically 35 to 45% narrower than by G₀W₀ in our tests."], "structure": {"cell": {"a": 6.989, "b": 9.461, "c": 10.536, "alpha": 73.21, "beta": 89.84, "gamma": 77.73}, "sites": [["N", "2i", 0.0821, 0.377, 0.3246], ["N", "2i", 0.1761, 0.728, 0.8033], ["H", "2i", 0.0396, 0.1142, 0.8753], ["H", "2i", 0.0319, 0.3678, 0.9258], ["H", "2i", 0.1066, 0.3646, 0.4241], ["H", "2i", 0.1707, 0.4475, 0.2759], ["H", "2i", 0.2796, 0.2612, 0.9433], ["H", "2i", 0.2452, 0.6133, 0.4687], ["H", "2i", 0.2216, 0.4249, 1.0005], ["H", "2i", 0.2652, 0.7591, 0.5396], ["H", "2i", 0.3704, 0.9425, 0.947], ["H", "2i", 0.2949, 0.8412, 0.233], ["H", "2i", 0.4465, 0.697, 0.8938], ["H", "2i", 0.4295, 0.1815, 0.3925], ["H", "2i", 0.4767, 0.6148, 0.5391], ["H", "2i", 0.4713, 0.068, 0.652], ["Sn", "2i", 0.2426, 0.51, 0.7349], ["C", "2i", 0.007, 0.1824, 0.2346], ["C", "2i", 0.0778, 1.0052, 0.8569], ["C", "2i", 0.0631, 0.04, 0.2093], ["C", "2i", 0.1425, 0.2321, 0.3012], ["C", "2i", 0.1861, 0.3738, 0.9257], ["C", "2i", 0.2594, 0.9116, 0.8955], ["C", "2i", 0.3037, 0.7731, 0.8662], ["C", "2i", 0.2534, 0.9506, 0.2513], ["C", "2i", 0.3187, 0.6396, 0.5473], ["C", "2i", 0.3269, 0.1421, 0.3413], ["C", "2i", 0.3826, 0.0013, 0.3162], ["Cl", "2i", 0.1834, 0.3011, 0.6366], ["Cl", "2i", 0.3861, 0.5661, 0.1752]], "relaxed_in": "r²SCAN+rVV10", "before_relaxation": {"source": "a measured one from the Crystallography Open Database", "space_group": "P-1", "cell": {"a": 7.28, "b": 9.678, "c": 10.701, "alpha": 71.59, "beta": 89.85, "gamma": 75.68}, "sites": [["N", "2i", 0.0885, 0.3878, 0.3209], ["N", "2i", 0.1569, 0.7202, 0.8], ["H", "2i", 0.01, 0.0906, 0.86], ["H", "2i", 0.0618, 0.3694, 0.9208], ["H", "2i", 0.1153, 0.3743, 0.4115], ["H", "2i", 0.1558, 0.4546, 0.268], ["H", "2i", 0.2324, 0.2637, 0.9309], ["H", "2i", 0.2325, 0.6083, 0.4854], ["H", "2i", 0.251, 0.4066, 0.9799], ["H", "2i", 0.2629, 0.7469, 0.5315], ["H", "2i", 0.3095, 0.9357, 0.9262], ["H", "2i", 0.3184, 0.8698, 0.2451], ["H", "2i", 0.397, 0.7016, 0.8889], ["H", "2i", 0.4253, 0.1887, 0.3802], ["H", "2i", 0.4254, 0.6244, 0.5549], ["H", "2i", 0.4814, 0.0448, 0.6514], ["Sn", "2i", 0.2351, 0.5038, 0.7339], ["C", "2i", 0.0258, 0.1906, 0.2379], ["C", "2i", 0.045, 0.9962, 0.845], ["C", "2i", 0.0856, 0.0503, 0.2176], ["C", "2i", 0.1547, 0.2414, 0.3003], ["C", "2i", 0.1941, 0.368, 0.9245], ["C", "2i", 0.22, 0.9059, 0.8831], ["C", "2i", 0.2724, 0.7648, 0.8596], ["C", "2i", 0.274, 0.9642, 0.2592], ["C", "2i", 0.2903, 0.6407, 0.5469], ["C", "2i", 0.3376, 0.1545, 0.3396], ["C", "2i", 0.3928, 0.016, 0.3193], ["Cl", "2i", 0.1977, 0.3019, 0.6377], ["Cl", "2i", 0.4039, 0.5683, 0.1855]]}}, "values": {"formation_energy_eV_per_atom": -0.184, "energy_above_hull_meV_per_atom": 163, "cohesive_energy_eV_per_atom": 4.62, "band_gap_eV": 2.82, "gap_is_direct": false, "least_direct_gap_eV": 2.96, "density_g_per_cm3": 1.86, "volume_Å3_per_atom": 10.84, "magnetic_order": "none", "formation_energy_with_spin_orbit_eV_per_atom": -0.183, "band_gap_with_spin_orbit_eV": 2.82, "least_direct_gap_with_spin_orbit_eV": 2.96, "covalent_groups_of_non_metals_per_formula_unit": {"C9H8N2": 1, "CH3": 2}, "dimensions_of_bonding": 0, "is_polar": false, "nearest_neighbours_Å": {"N–H": 1.03, "H–C": 1.08, "N–C": 1.32, "C–C": 1.37, "Sn–C": 2.14, "H–Cl": 2.16}, "neighbours": {"N1": "2 H at 1.03 Å (105° apart), 1 C at 1.44 Å and 1 Sn at 2.30 Å (C–N–Sn 114°)", "N2": "2 C at 1.32 and 1.36 Å (120° apart) and 1 Sn at 2.33 Å", "H1, H2, H5, H6, H7, H8, H9, H10, H11, H12, H13 and H14": "1 C at 1.08 to 1.09 Å", "H3 and H4": "1 N at 1.03 Å, facing 1 Cl at 2.16 to 2.18 Å (N–H···Cl 171 to 172°)", "Sn": "2 C at 2.14 Å, 2 N at 2.30 and 2.33 Å and 2 Cl at 2.59 and 2.64 Å [SnC₂N₂Cl₂ octahedron, angles 73 to 107°]", "C1 and C4": "1 N at 1.36 to 1.44 Å and 2 C at 1.38 to 1.42 Å", "C2, C6, C8, C10 and C11": "1 H at 1.08 to 1.09 Å and 2 C at 1.37 to 1.41 Å (C–C–C 119 to 121°)", "C3": "3 C (2 at 1.41 and 1 at 1.42 Å)", "C5 and C9": "3 H at 1.09 Å and 1 Sn at 2.14 Å", "C7": "1 H at 1.08 Å, 1 N at 1.32 Å and 1 C at 1.40 Å (N–C–C 123°)", "Cl1 and Cl2": "1 H at 2.16 to 2.18 Å (bonded to another atom) and 1 Sn at 2.59 to 2.64 Å"}, "lowest_mixture_of_other_formulas": [{"formula": "NH4Cl", "space_group": "P-43m", "share_of_atoms": 0.4, "formation_energy_eV_per_atom": -0.706, "structure_is_from": "the Materials Project"}, {"formula": "C", "share_of_atoms": 0.317}, {"formula": "CH4", "space_group": "I-43m", "share_of_atoms": 0.25, "formation_energy_eV_per_atom": -0.258, "structure_is_from": "the Materials Project"}, {"formula": "Sn", "share_of_atoms": 0.033}], "energy_above_that_mixture_meV_per_atom": 163}, "measured": ["Measured at 294 K: a = 7.280 Å, b = 9.678 Å, c = 10.701 Å, α = 71.59°, β = 89.85° and γ = 75.68° (Acta Crystallographica C, 1997; COD 2006449). The relaxed volume is 5.8% smaller. In the measured cell, the relaxed fractional coordinates put the farthest atom 0.52 Å from its measured place."], "notes_on_the_results": {"notes": ["DFT reaches this structure both by itself and after a learned potential has taken the relaxation's first steps. No distortion of lower symmetry was looked for, except any that an order of spins or orbitals brings, so the crystal may be unstable against one.", "Its volume ends 6% smaller than in the measured structure from which it began. The calculation leaves out thermal and zero-point expansion.", "The strongest bonds, judged by their lengths, form separate SnC₁₁N₂H₁₄Cl₂ groups, and the shortest contact between those is H–Cl at 2.16 Å. Between atoms other than H it is C–C at 3.19 Å.", "The formation energy is relative to N₂ molecules, H₂ molecules, grey Sn, graphite and Cl₂ molecules.", "No moments survive from a start with parallel spins.", "The band gap is indirect, from a point near k = (0.33, 0.42, 0.22) to the zone-boundary point k = (0, 0.5, 0). The least direct gap lies at a point near k = (−0.06, 0.29, 0.19). Here k is in the reciprocal axes of the conventional cell."]}, "run_times": {"relaxation_and_ground_state": ["The learned potential PET-MAD, first guess at the structure, which DFT may not use (60 atoms): 38 s on 4 vCPUs (Intel Xeon).", "r²SCAN+rVV10 single point, 3 runs (60 atoms): from 9 s (12 k-points) to 15 s (18 k-points, spin-polarised) on 16 vCPUs (AMD EPYC), summing to 37 s.", "r²SCAN+rVV10 relaxation, 3 runs (60 atoms): from 20 s (12 k-points, 10 steps) to 36 s (18 k-points, 13 steps) on 16 vCPUs (AMD EPYC), summing to 85 s.", "r²SCAN+rVV10 single point with band energies, 3 runs (60 atoms, 18 k-points): from 10 s (bands at 17 k-points) to 32 s (bands at 83 k-points) on 16 vCPUs (AMD EPYC), summing to 58 s.", "r²SCAN+rVV10+SOC single point with band energies (60 atoms, 12 k-points, bands at 13 k-points): 24 s on 16 vCPUs (AMD EPYC).", "Together these used 57 vCPU-minutes."]}}